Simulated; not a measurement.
{"step": "Al(C2H5)3* → Al(C2H5)2* + C2H5*", "covered_by": "Me-amd*, 4 in the cell, or 2.2 a nm²", "abbreviations": {"Me-amd": "N,N'-dimethylacetamidinate, C4H9N2"}, "face": "θ-CuAl₂(001)", "about": "Part of a network of reactions for the thermal atomic layer deposition of CuAl2 on itself. The slab was cut from the crystal at rev-vdW-DF2's lattice (a = 6.044, c = 4.870 Å), and is 7.1 Å thick, with its lowest 55% of atoms held and Al outermost. In rev-vdW-DF2 it had the lowest surface energy of 29 endings of 9 low-index faces that aren't polar, each in its smallest cell, at chemical potentials midway between those of the film's equilibria with its two neighbouring solids. In rev-vdW-DF2's tests of this slab with Cl, CO and an adatom, a finer k-mesh than the energies' moved an energy of adsorption by up to 0.07 eV (5.8%), a wider cell (where the site was the same) by 0.02 eV (1.8%), and more held layers by 0.10 eV (8.0%), where the percentages are of those energies' mean size. The film is taken to be this form of the crystal, though it may grow in another, or be amorphous.", "method": "Plane-wave PAW DFT in our DFT code. rev-vdW-DF2 made the structures and vibrations, from starts that learned potentials proposed, and r²SCAN+rVV10, optB88-vdW and RPBE are single points on those structures. optB88-vdW is close kin to rev-vdW-DF2, so their agreement shows little. RPBE has no dispersion, so it binds large fragments too weakly, to the slab and to each other. A star marks what is adsorbed. Energies are electronic, with no zero-point energy unless they say so. PET-MAD ran with D3 dispersion. The slab is Al80Cu30, with its lowest 60 atoms held, in a cell of 1.83 nm² by 25 Å, with a dipole correction. Its k-mesh is 2×2 shifted for structures and 3×3 for energies, which are extrapolated from a Gaussian smearing of 0.2 eV. Each energy had a search for lower electronic states. rev-vdW-DF2's also tested for a magnet, and the other methods have spin only where it found one. In a bond or a structure the slab's atoms are marked (s) and the layer's (l), and z is from the slab's highest atom under the layer alone. Atoms count as bonded within 1.22 times the sum of their covalent radii plus 0.1 Å, and hollows of different stacking aren't told apart. Wavenumbers are with the slab held still, so by the reduced mass the stretch of a bond to one of its atoms is too low, by up to about half where that atom is much the lighter. The layer is held still too, so the stretch of a heavy atom's bond to one of its light atoms can be several times too low. The layer's copies are spectators, and whatever the equation names is added to them. Every structure has that same count, which stay whole on the slab but are arranged anew, and its energy is taken against the layer alone, as its own search arranged it, which needn't be the lowest way. What is added can squeeze the spectators into the rest of a small cell, which can cost more than on a wide face at this coverage. Only a metal atom that is added, bare or in a complex, may bond to spectators, and not if one of its ligands is their like. Any other bond to one counts as another species, and so as another step. Whether such a layer would form, or last at a process's temperature, isn't tested here. Each reactant and product is at its lowest found, in a cell of its own with the whole layer. But Al(C2H5)3* was sought by landing the free molecule, so a lower form may lie behind a barrier. A path may pass through such a form, and the values still count from the given one.", "the_layer_alone_in_rev-vdW-DF2": {"copies_by_their_bonds": {"N to 1 Al (×2)": 4}}, "search": "The learned potential PET-MAD began 18 scans and 40 guesses with the bonds half made, tried tops in 80 further arrangements of the spectators, and refined the lowest. DFT tried 2 of its lowest paths, and a lower one may exist. Moves between sites, of the spectators too, are taken to be faster than the step.", "known_errors": ["Against 15 barriers of small molecules on Ru, Rh, Ir and NiAl, derived from measurements (three are those of functionals that match molecular beams, one of them RPBE), the mean absolute error was 0.41 eV (46% of the mean size) in rev-vdW-DF2, 0.50 (55%) in r²SCAN+rVV10, 0.35 (39%) in optB88-vdW and 0.16 (18%) in RPBE. On average rev-vdW-DF2 put the 7 from the gas 0.56 eV (77%) too low, the 5 splittings on the surface 0.29 eV (31%) too low and the 3 recombinations 0.28 eV (22%) too high. In rev-vdW-DF2, 29 differences between them of over 0.2 eV (0.87 on average) were 58% off, and 86% had the right sign. So rev-vdW-DF2 missed our pass mark (0.2 eV and 25%, with differences under 50% off and 85% right in sign). RPBE met it. Trends between faces are barely tested. No measured case had a halogen, a precursor or a large ligand, or was on Mo or a silicide.", "In all 26 whole reactions that were checked against tabulated enthalpies (of metal halides, carbonyls and RuO₄), all four methods put the way from the gaseous precursor to the film too far uphill, by a mean 1.6 to 1.9 eV a molecule (47% to 57% of the mean size). Their spread doesn't show this error, and how it's shared among the steps is unknown.", "That check is of clean faces. Among spectators only two values were checked, water's binding among O on Ru and CO's barrier to burning among O on Rh (with 0.44 of a layer, against the measured 0.5), and the mean absolute error was 0.18 eV (20% of the mean size) in rev-vdW-DF2, 0.33 (37%) in r²SCAN+rVV10, 0.18 (21%) in optB88-vdW and 0.27 (30%) in RPBE. These are too few for a pass.", "A lower arrangement may exist. A fragment that is no step's reactant has seldom had such a start.", "Of 161 random states and tops on covered faces, a search twice as long from another seed found one lower by over 0.1 eV for 29 (18%), by 1.12 eV at most, and only a higher one for 25. It found one for 1 of the 2 that had none.", "In 14 random cases with no spin in the narrower cells, VASP's r²SCAN+rVV10 gave the saddles' heights over their two ends within 0.008 eV of this program's on average (1.0% of their mean size), and 0.04 eV at worst."], "outcome": "The top is a saddle that was converged on DFT's forces, with a negative curvature along its mode. DFT relaxations from its two sides gave the structures before and after it. Those could stop at 0.05 eV/Å, so either may be a shelf and no true minimum.", "top_above_the_reactants_eV": {"covered": {"r²SCAN+rVV10": 0.35, "optB88-vdW": 0.71, "RPBE": 1.16}, "clean": {"rev-vdW-DF2": 0.15, "r²SCAN+rVV10": 0.05, "optB88-vdW": 0.23, "RPBE": 0.27}}, "top_above_the_free_molecule_eV": {"covered": {"r²SCAN+rVV10": -0.92, "optB88-vdW": -0.82, "RPBE": 2.34, "signs": "differ, but only by RPBE's"}, "clean": {"rev-vdW-DF2": -1.08, "r²SCAN+rVV10": -1.29, "optB88-vdW": -1.07, "RPBE": 0.25}}, "rise_of_the_top_from_the_clean_face_eV": {"r²SCAN+rVV10": 0.37, "optB88-vdW": 0.25, "RPBE": 2.09, "signs": "agree"}, "entrance": "PET-MAD pressed the molecule through the layer onto the slab and lifted it off in several ways, and DFT relaxed only the highest point of the lowest one or two, with the height of its centre held and springs that keep its bonds from stretching far, which can raise it. A point whose layer then moved by over 0.8 Å is passed over, so the easiest way in may be lower. It lay 6.2 Å from the slab, and at -0.14 eV against the free molecule in rev-vdW-DF2. So no clear barrier over the gas was seen, but the potential may hide one further in. The layer moved by up to 0.7 Å in that relaxation, so a point further in may lie higher.", "rates": {"about": "By transition-state theory, at kT/h over the highest in free energy of the top and the two sides, with no tunnelling, diffusion or count of equivalent paths. Where two fragments meet, a constant is per site, and is to be multiplied by both coverages. The adsorbate's atoms vibrate harmonically on a rigid slab, with imaginary modes and those under 50 cm⁻¹ raised to that, which understates the entropy of what is loosely bound. They leave out the layer's own vibrations and the entropy of its arrangements. The products apart have no energy here, so no rise to them is counted.", "°C": [200, 300, 400], "forward": {"rev-vdW-DF2_zero_point_change_to_the_top_eV": 0.03, "rev-vdW-DF2_prefactor_over_the_top_at_300_°C_per_s": "9.2e+10", "log10_rate_constant_per_s": {"rev-vdW-DF2": [4.7, 5.7, 6.5], "r²SCAN+rVV10": [7.0, 7.6, 8.1], "optB88-vdW": [3.1, 4.5, 5.4], "RPBE": [-1.6, 0.5, 2.1], "range": [8.6, 7.1, 6.0], "range_without_RPBE": [3.9, 3.1, 2.7]}}, "from_the_gas": {"about": "Of an ideal gas that is trapped at every collision, and then either leaves or takes this step, on 15 sites a nm². It assumes a free way to where the path begins, which may be a ready hole in the layer, so the real chance may be orders of magnitude lower.", "collisions_per_site_and_s_at_10_Pa": [7600.0, 6900.0, 6300.0], "log10_chance_per_collision_if_the_way_in_is_free": {"rev-vdW-DF2": [-1.1, -2.1, -2.8], "r²SCAN+rVV10": [0.0, -0.2, -0.9], "optB88-vdW": [-0.1, -0.7, -1.5], "RPBE": [-32.9, -28.4, -25.2], "range": [32.9, 28.2, 24.3], "range_without_RPBE": [1.1, 1.9, 1.9]}}}, "in_rev-vdW-DF2": {"apart": {"Al(C2H5)3*": "Al to 1 Al"}, "along_the_path": {"before": {"eV_against_the_top_on_the_structures_mesh": -0.01, "parting_Al1–C16_Å": 2.34, "bonded": "Al to 2 Al and 1 Cu; C to 1 Al"}, "top": {"eV_against_the_top_on_the_structures_mesh": 0.0, "parting_Al1–C16_Å": 2.66, "bonded": "Al to 3 Al and 1 Cu; C to 1 Al"}, "after": {"eV_against_the_top_on_the_structures_mesh": -0.04, "parting_Al1–C16_Å": 3.28, "bonded": "Al to 3 Al and 1 Cu; C to 1 Al (×2)"}}, "at_the_top": {"bonds_to_the_slab_Å": {"Al1–Cu(s)": [2.54], "Al1–Al(s)": [2.72, 2.77, 3.15], "C16–Al(s)": [2.11]}, "own_bonds_Å": {"Al1–C2": 2.07, "C2–C5": 1.53, "Al1–C9": 2.0, "C9–C12": 1.52, "C16–C19": 1.53}, "bader_charge_e": -0.5, "bader_charges_e": {"Al1": 1.83, "C2": -0.66, "C5": 0.02, "C9": -0.62, "C12": 0.03, "C16": -0.67, "C19": 0.02}, "work_function_eV": {"the_layer_alone": 2.29, "with_it": 2.54}, "wavenumbers_cm-1": "26 73 91 103 107 114 123 128 151 158 178 188 220 237 244 260 280 313 379 477 531 548 586 618 877 879 912 929 934 942 976 978 1031 1147 1150 1162 1197 1209 1219 1342 1345 1356 1379 1387 1393 1427 1428 1433 1434 1437 1449 2875 2878 2883 2883 2891 2908 2913 2922 2936 2939 2944 2950 2965 2978 2980", "to_the_nearest_spectators_Å": ["H15–H(l) 2.18", "H17–H(l) 2.24", "H11–H(l) 2.26"], "structure_Å": "Al1 0.00 0.00 1.41; C2 1.84 -0.36 2.28; H3 2.65 -0.84 1.70; H4 1.53 -1.15 3.00; C5 2.41 0.84 3.06; H6 1.69 1.24 3.78; H7 2.68 1.66 2.36; H8 3.33 0.57 3.61; C9 -0.93 0.95 2.91; H10 -0.41 0.60 3.83; H11 -0.66 2.02 2.81; C12 -2.43 0.79 3.06; H13 -2.72 -0.27 3.15; H14 -2.84 1.31 3.94; H15 -2.95 1.19 2.17; C16 -0.89 -2.40 2.15; H17 -1.97 -2.66 2.18; H18 -0.83 -1.53 2.84; C19 -0.05 -3.53 2.75; H20 -0.30 -3.72 3.81; H21 -0.21 -4.47 2.20; H22 1.03 -3.31 2.68; Cu(s) -0.44 0.00 -1.09; Al(s) 2.00 0.17 -0.42; Al(s) -0.60 -2.35 0.06; Al(s) -0.82 2.42 -0.43; H(l) -5.10 1.26 1.82; H(l) -3.84 -3.36 3.20; H(l) 0.42 3.97 3.18"}}, "notes": ["Some of the clean face's values are from a cell of another width.", "In RPBE the reactant lies above the free molecule at this structure, so barriers and rates from that state mean little there."], "doubts": ["Some of these results are doubtful; see the notes after them."], "notes_on_the_results": {"doubts": ["Al(C2H5)3*, with the layer, moves an atom of the slab by about 0.79 Å, so it doesn't simply lie on the face as that was cut.", "On a rigid slab the saddle has no imaginary mode, so its lowest one is left out of the rates."]}, "run_times": ["a search for a fragment's layers with the learned potential PET-MAD (230 atoms): 6,052 s on 16 vCPUs (AMD EPYC).", "anneals by molecular dynamics, and relaxations with a learned potential, and not DFT (170 atoms): 183 s on one shared H100.", "relaxations with a learned potential, and not DFT (170 atoms): 3 s on one shared H100.", "rev-vdW-DF2 relaxation of a slab in our DFT code, 5 runs (170 atoms): 175 to 326 s each on 16 vCPUs (AMD EPYC).", "rev-vdW-DF2 single point on a slab in our DFT code, with a search for lower electronic states, 4 runs (170 to 192 atoms): 59 to 435 s each on 16 vCPUs (AMD EPYC, Intel Xeon).", "a search for a fragment's poses with the learned potential PET-MAD (132 atoms): 2,181 s on 16 vCPUs (AMD EPYC).", "a search for a step's saddles with the learned potential PET-MAD, 2 runs (132 to 192 atoms): 1,616 to 7,013 s each on 16 vCPUs (AMD EPYC, Intel Xeon).", "a search for a fragment's poses among spectators with the learned potential PET-MAD (192 atoms): 2,914 s on 16 vCPUs (AMD EPYC).", "rev-vdW-DF2 search for a saddle and its ends in our DFT code, with the learned potential PET-MAD choosing the steps (192 atoms): 4,210 s on 16 vCPUs (Intel Xeon).", "r²SCAN+rVV10 single point on a slab in our DFT code, with a search for lower electronic states, 2 runs (170 to 192 atoms): 234 to 474 s each on 16 vCPUs (AMD EPYC, Intel Xeon).", "optB88-vdW single point on a slab in our DFT code, with a search for lower electronic states, 2 runs (170 to 192 atoms): 100 to 120 s each on 16 vCPUs (AMD EPYC, Intel Xeon).", "RPBE single point on a slab in our DFT code, with a search for lower electronic states, 2 runs (170 to 192 atoms): 74 to 101 s each on 16 vCPUs (AMD EPYC, Intel Xeon).", "rev-vdW-DF2 force constants of an adsorbate by finite differences in our DFT code, 4 runs (192 atoms): 685 to 1,095 s each on 16 vCPUs (AMD EPYC, Intel Xeon)."]}